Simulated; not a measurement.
{"material": "amorphous Ge₂₅Se₅₀Te₂₅", "nominal_atomic_percent": {"Ge": 25.0, "Se": 50.0, "Te": 25.0}, "how_its_cells_were_made": "A learned potential (a NEP) cooled 6 melts of about 100 atoms (starting temperature 1200 K) at 0.7 K/ps, under 0.3 GPa, and another, PET-MAD, annealed them. VASP, in r²SCAN+rVV10 without spin, then relaxed each glass's atoms and volume at 0 K. The melts were cooled under a load, which was chosen to bring six trial glasses near their measured densities. So fast a quench leaves more disorder than a real glass has, and the composition may really crystallise or unmix.", "cells": 6, "density": {"method": "The volume that VASP's r²SCAN+rVV10 gave after the learned potential's quench.", "known_error": "It was about 4% under the measured density in 32 chalcogenide glasses and films.", "g_per_cm3": 4.62}, "thermal_conductivity": {"method": "Calculated by the harmonic theory of Allen and Feldman, in r²SCAN+rVV10 without spin, by our plane-wave PAW DFT code. That relaxed each cell's atoms again at its volume, to 0.003 eV/Å, and found its force constants by perturbation theory, at 300 eV and Γ. They were interpolated to 4×4×4 wavevectors, with the long-ranged forces of the Born charges. A mode's diffusivity sums its couplings to the others by the heat flux, and we gave that sum's delta function a Gaussian's standard deviation of 0.34 to 0.36 meV, which is four spacings of the lower half of the modes. The modes have Bose–Einstein statistics, and the structure is frozen at every temperature. Anharmonicity, the long free paths of sound waves, any electrons' heat and a film's interfaces are left out.", "known_error": "It usually reads low, and it failed its check on changes. For about 35 chalcogenide glasses and films at room temperature, it gave a median of about 0.75 of the measured value, and 0.6 to 1.15 for eight in ten. Most bulk selenides read about 0.7, as did Ge₂Sb₂Te₅, the best-measured film, while one laboratory's films and two Te-rich glasses mostly read high. It followed the changes among bulk Ge–Ga–Se glasses, but among like tellurides it did worse than assuming none. Other temperatures are unchecked, and many such glasses soften or crystallise below 600 K.", "numerical_tests": "In tests on about ten chalcogenide cells, another k-point moved the value at 300 K by up to 4%, and the recommended 500 eV by about 1% at most. Leaving out the Born charges' forces lowered it by 2 to 6%. VASP's force constants, with our own sum, gave 7% more in one cell. Twice the atoms moved GeSe₂'s by −1 ± 3%.", "cautions": ["Some of these results are doubtful; see the notes after them."], "at_300_k_w_per_m_k": 0.13, "its_standard_error_over_the_cells": 0.005, "by_cell_at_300_k_w_per_m_k": {"1": 0.148, "2": 0.118, "3": 0.131, "4": 0.12, "5": 0.122, "6": 0.142}, "thermal_diffusivity_at_300_k_mm2_per_s": 0.106, "by_temperature_w_per_m_k": {"100 K": 0.119, "150 K": 0.125, "200 K": 0.128, "250 K": 0.13, "300 K": 0.13, "400 K": 0.131, "500 K": 0.132, "600 K": 0.132}, "notes_on_the_results": {"cautions": ["In cells 2 and 6, some interpolated modes away from Γ are imaginary, and are left out."]}}, "minimum_thermal_conductivity": {"method": "Cahill and Pohl's formula, for comparison, with the speeds of sound from Voigt's averages of VASP's r²SCAN+rVV10 elastic constants. For those a learned potential proposed how the ions follow a strain.", "known_error": "It reads high. For about 35 chalcogenides, the value at 300 K was a median 1.3 times the measured one, and 1.1 to 2.1 for eight in ten. Such cells' Young's moduli average about 14% under the measured ones, so the speeds are probably a little low.", "longitudinal_and_transverse_speeds_km_per_s": [2.21, 1.22], "at_300_k_w_per_m_k": 0.25, "at_high_temperature_w_per_m_k": 0.26}, "thermodynamics": {"method": "Our harmonic sums over the same r²SCAN+rVV10 modes of our DFT code, at constant volume.", "known_error": "They weren't checked against measurements. They leave out anharmonicity, expansion, the glass transition and the configurational entropy.", "heat_capacity_j_per_g_k": {"100 K": 0.198, "150 K": 0.233, "200 K": 0.25, "250 K": 0.26, "300 K": 0.265, "400 K": 0.271, "500 K": 0.273, "600 K": 0.275}, "vibrational_entropy_at_300_k_j_per_k_and_mole_of_atoms": 42.8, "zero_point_energy_mev_per_atom": 25.5}, "vibrations": {"method": "Our sums over the same harmonic r²SCAN+rVV10 modes and Allen–Feldman diffusivities of our DFT code, with the cells pooled. A participation ratio is 1 where all atoms share a mode's energy equally.", "known_error": "They weren't checked against measurements. In four cells of various glasses, VASP's wavenumbers agreed within about 5 cm⁻¹ (root mean square). So small a cell describes the lowest band poorly, and overstates a localised mode's participation ratio.", "columns": ["per cent of the modes", "their mean diffusivity in mm²/s", "per cent of the conductivity at 300 K", "their mean participation ratio at Γ", "per cent of the infrared intensity at Γ, by the Born charges of every cell"], "by_wavenumber_per_cm": {"0 to 20": [3.2, 0.427, 13.5, 0.34, 0.2], "20 to 40": [9.6, 0.267, 25.1, 0.41, 1.0], "40 to 60": [11.7, 0.185, 21.3, 0.43, 2.1], "60 to 80": [12.2, 0.142, 17.0, 0.45, 2.9], "80 to 100": [11.0, 0.096, 10.4, 0.39, 4.1], "100 to 120": [6.8, 0.064, 4.2, 0.34, 3.1], "120 to 140": [3.5, 0.028, 0.9, 0.2, 1.5], "140 to 160": [2.9, 0.013, 0.4, 0.11, 2.6], "160 to 180": [4.9, 0.014, 0.6, 0.09, 4.5], "180 to 200": [5.2, 0.016, 0.8, 0.11, 4.2], "200 to 220": [4.2, 0.012, 0.4, 0.08, 5.9], "220 to 240": [4.9, 0.013, 0.6, 0.08, 11.4], "240 to 260": [5.7, 0.035, 1.8, 0.14, 24.7], "260 to 280": [5.4, 0.03, 1.4, 0.14, 15.7], "280 to 300": [5.4, 0.024, 1.1, 0.13, 9.8], "300 to 320": [3.1, 0.018, 0.5, 0.11, 6.2], "320 to 340": [0.3, 0.003, 0.0, 0.05, 0.1]}}, "dielectric_response": {"method": "Perturbation theory in r²SCAN+rVV10 by our DFT code, on one shifted k-point, with the ions' part from the harmonic modes at Γ. One soft mode can dominate that part in a cell, so these are medians over every cell.", "known_error": "These weren't checked against measurements, and defect levels in a quenched cell's gap can inflate them. In 99 chalcogenide cells the electronic constant was a median 6% above that of a method in VASP, and the static one 9%. In cells 1, 4, 5 and 6, the program warned that the k-points may be too few for this response.", "electronic_dielectric_constant": 8.3, "static_dielectric_constant": 12.3, "mean_born_charges_e": {"Ge": 2.43, "Se": -1.21, "Te": 0.06}}, "run_times": ["r²SCAN+rVV10 relaxation, perturbation theory with a field and Allen–Feldman sums in our DFT code, 6 runs (100 atoms): 990 to 3,519 s each on 16 vCPUs (AMD EPYC)."]}